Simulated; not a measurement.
{"formula": "Ca3La3Pt4", "space_group": "Amm2", "property": "electric field gradients and quadrupole couplings", "method": {"name": "r²SCAN", "program": "dft", "known_error": "These runs use's own PAW data, which differ from the ground state's."}, "notes": ["The gradients are for atoms at rest. Vzz is the tensor's principal value of largest size. A coupling is the size of eQVzz/h, for the isotope's tabulated quadrupole moment Q (Stone, IAEA, INDC(NDS)-0833, 2021). A site's number counts its element's sites in the structure's order.", "Spin–orbit coupling is left out, which can move the gradients at and beside Pt. In our tests it moved some heavy elements' by next to nothing, and Bi's in Bi₂Se₃ by over half."], "caution": "Some of these results are doubtful; see the notes after them.", "structure": {"cell": {"a": 4.107, "b": 11.192, "c": 11.396}, "sites": [["Ca", "2a", 0, 0, 0], ["Ca", "4e", 0.5, 0.2435, 0.0879], ["La", "2a", 0, 0, 0.6852], ["La", "4d", 0, 0.159, 0.3395], ["Pt", "2b", 0.5, 0, 0.2064], ["Pt", "2b", 0.5, 0, 0.4823], ["Pt", "4e", 0.5, 0.1399, 0.835]], "relaxed_in": "r²SCAN", "starting_structure": "a calculated one from the Alexandria database"}, "values": {"sites": {"Ca1": {"Vzz_1e21_V_per_m2": 1.43, "asymmetry": 0.46, "isotope": "43Ca", "quadrupole_coupling_size_MHz": 1.41, "highest_NQR_line_MHz": 0.296}, "Ca2": {"Vzz_1e21_V_per_m2": 2.24, "asymmetry": 0.2, "isotope": "43Ca", "quadrupole_coupling_size_MHz": 2.21, "highest_NQR_line_MHz": 0.471}, "La1": {"Vzz_1e21_V_per_m2": 7.0, "asymmetry": 0.63, "isotope": "139La", "quadrupole_coupling_size_MHz": 34.9, "highest_NQR_line_MHz": 7.16}, "La2": {"Vzz_1e21_V_per_m2": 7.09, "asymmetry": 0.99, "isotope": "139La", "quadrupole_coupling_size_MHz": 35.3, "highest_NQR_line_MHz": 6.78}, "Pt1": {"Vzz_1e21_V_per_m2": 11.9, "asymmetry": 0.6, "Vzz_axis": "along b"}, "Pt2": {"Vzz_1e21_V_per_m2": 4.74, "asymmetry": 0.6, "Vzz_axis": "along a"}, "Pt3": {"Vzz_1e21_V_per_m2": -12.6, "asymmetry": 0.11, "Vzz_axis": "at 56° to its shortest bond (to La)"}}}, "ground_state": {"method": "r²SCAN", "program": "dft", "energy_above_hull_meV_per_atom": 34, "magnetic_order": "none"}, "notes_on_the_results": {"notes": ["By Löwdin's projections in the DFT code, Pt1's d orbitals hold 9.13 electrons, and dxy + dx²−y² − (dxz + dyz)/2 − dz² is 0.00, with z along the axis of Vzz; Pt2's d orbitals hold 9.08 electrons, and dxy + dx²−y² − (dxz + dyz)/2 − dz² is +0.02, with z along the axis of Vzz; Pt3's d orbitals hold 9.11 electrons, and dxy + dx²−y² − (dxz + dyz)/2 − dz² is −0.03, with z along the axis of Vzz. These counts move charge from anions to cations, so they compare only between sites with like neighbours, and to about 0.03 electron. A positive imbalance makes Vzz more positive, but uneven p orbitals, which aren't counted, often outweigh it.", "The gradient at Pt1, Pt2 and Pt3 is what is left of large parts that cancel.", "At Ca1, Ca2, La1 and La2, a coarser mesh of k-points may change the gradient by up to a quarter, or by 0.04 × 10²¹ V/m² where it is small.", "We haven't compared a gradient at Pt1, Pt2 and Pt3 with measurement, so the known error doesn't cover it.", "Where the asymmetry is near 1, Vzz's sign and axis say little."]}, "run_times": {"this_property": ["r²SCAN single point with electric field gradients (10 atoms, 1,584 k-points): 59 s on 16 vCPUs (Intel Xeon).", "r²SCAN single point with electric field gradients on a coarser k-mesh as a check (10 atoms, 704 k-points): 96 s on 4 vCPUs (Intel Xeon).", "r²SCAN single point (10 atoms, 350 k-points): 73 s on 4 vCPUs (AMD EPYC).", "Together these used 27 vCPU-minutes."]}}